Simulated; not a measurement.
{"formula": "HfTiAu", "space_group": "P4/nmm", "property": "Mössbauer parameters", "of": {"nucleus": "197Au"}, "method": {"name": "r²SCAN", "program": "dft", "known_error": "Those of linear gold(I) were 11 to 38% too small, and those of square-planar gold(III) up to 1.9 mm/s off, most of all where the measured one is near zero. These runs use the DFT code's usual PAW data, as the ground state did."}, "notes": ["The hyperfine field rests on the calculated magnetic order, leaves out its orbital and dipolar parts, which can be as large, and isn't given as a value. It has hardly been tested at this nucleus, and may be several times off.", "Spin–orbit coupling is left out, which can move the gradients at and beside Hf and Au. In our tests it moved some heavy elements' by next to nothing, and Bi's in Bi₂Se₃ by over half.", "The gradients are those of the magnetic state, whose order, uneven filling of the orbitals or slight distortion can give a site a gradient or an asymmetry that the structure's symmetry forbids.", "The line was fitted to shifts from −1.47 to +2.45 mm/s, so one outside that range may be further off."], "caution": "The crystal's structure or ground state is in some doubt; see the notes after the results.", "structure": {"origin_choice": 2, "cell": {"a": 3.512, "c": 9.102}, "sites": [["Hf", "2c", 0.25, 0.25, 0.2423], ["Ti", "2c", 0.25, 0.25, 0.5639], ["Au", "2c", 0.25, 0.25, 0.9096]], "relaxed_in": "r²SCAN", "starting_structure": "a calculated one from the Alexandria database"}, "values": {"sites": {"Au": {"isomer_shift_mm_per_s": null, "quadrupole_splitting_mm_per_s": -1.99, "Vzz_1e21_V_per_m2": -18.8, "asymmetry": 0.0, "Vzz_axis": "along c (along its bonds to Hf and Ti)", "contact_hyperfine_field_T": null}}}, "ground_state": {"method": "r²SCAN", "program": "dft", "energy_above_hull_meV_per_atom": 75, "magnetic_order": "antiferromagnetic", "kind_of_order_is_decided_in_this_method": false}, "notes_on_the_results": {"notes": ["The parameters are for atoms at rest. Velocities are for the γ ray of 77.3 keV. The splitting has the sign of eQVzz, for the ground level's tabulated quadrupole moment Q of +547 mb (Stone, IAEA, INDC(NDS)-0833, 2021).", "At Au the isomer shift comes out as +5.18 mm/s.", "At Au the calculation gives a contact hyperfine field of size 3.3 T.", "By Löwdin's projections in the DFT code, Au's d orbitals hold 9.54 electrons, and dxy + dx²−y² − (dxz + dyz)/2 − dz² is +0.03, with z along the axis of Vzz. These counts move charge from anions to cations, so they compare only between sites with like neighbours, and to about 0.03 electron. A positive imbalance makes Vzz more positive, but uneven p orbitals, which aren't counted, often outweigh it.", "The isomer shift is against a source in Pt, from the density at the nucleus by a straight line that is fitted to the measured shifts of 12 sites. It misses those by nearly a fifth of their range, so the shift isn't given as a value.", "The remaining notes are on the crystal's structure and ground state.", "The magnetic order is undecided, since the lowest states are too close to rank with confidence. Only some starts reach its moments, and DFT often gives such a metal moments that the real one lacks, so this one's may not be real.", "In its magnetic order, a distortion strains the crystal by up to 0.3%, which is averaged out in the structure that is given."]}, "run_times": {"this_property": ["r²SCAN single point with electric field gradients (12 atoms, 810 k-points, spin-polarised): 3.6 min on 16 vCPUs (Intel Xeon).", "r²SCAN single point with electric field gradients on a coarser k-mesh as a check (12 atoms, 400 k-points, spin-polarised): 78 s on 16 vCPUs (Intel Xeon).", "r²SCAN single point (12 atoms, 384 k-points, spin-polarised): 73 s on 16 vCPUs (AMD EPYC).", "Together these used 97 vCPU-minutes."]}}